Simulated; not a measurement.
{"formula": "FeSeS", "space_group": "P2/m", "property": "refractive index and optical absorption", "method": {"name": "r²SCAN by independent particles, moved to HSE06's gap, without excitons, local fields, phonons or spin–orbit coupling", "program": "dft", "known_error": "In our tests on 54 crystals with direct gaps over 1.2 eV, it missed the refractive index measured below the gap by 3% on average, while Abbe numbers were about a quarter too high, and absorption near the edge was often only half the measured."}, "notes": ["The onsets share the error of HSE06's gap. In our tests on eight compounds of Cr, Fe, Co or Ni without moments, HSE06's gap was always wider than the measured one, by 0.5 to 2.3 eV, about as much as it lay above plain r²SCAN's.", "Coordinates of k are in the reciprocal axes of the conventional cell."], "caution": "Some of these results are doubtful; see the notes after them.", "values": {"refractive_index_at_long_wavelengths": 3.92, "electronic_permittivity": 15.3, "refractive_index_at_589_nm": 5.35, "refractive_index_at_589_nm_by_polarisation": {"along b": 4.69, "at 33° from c": 4.96, "at 31° from a": 6.28}, "birefringence_at_long_wavelengths": 0.53, "birefringence_at_589_nm": 1.598, "abbe_number": null, "onset_of_direct_absorption_at_1_per_μm_eV": 1.74, "onset_above_band_gap_eV": 0.29, "onset_of_direct_absorption_at_10_per_μm_eV": 2.01, "direct_absorption_at_589_nm_per_μm": 20, "efficiency_of_an_ideal_solar_cell_0.5_μm_thick_by_direct_absorption_percent": 22.7}, "structure": {"cell": {"a": 4.635, "b": 3.484, "c": 5.59, "beta": 92.2}, "sites": [["Fe", "1a", 0, 0, 0], ["Fe", "1h", 0.5, 0.5, 0.5], ["Se", "2m", 0.2133, 0, 0.6316], ["S", "2n", 0.2896, 0.5, 0.1278]], "relaxed_in": "r²SCAN", "starting_structure": "a calculated one from the Open Quantum Materials Database"}, "ground_state": {"method": "r²SCAN", "program": "dft", "energy_above_hull_meV_per_atom": 60, "magnetic_order": "none"}, "notes_on_the_results": {"notes": ["Every transition is moved up by 0.58 eV, which makes the least direct gap 1.70 eV, as in HSE06. The band gap in HSE06 is 1.45 eV, and without phonons nothing is absorbed between the two.", "The transition across r²SCAN's least direct gap, at a point near k = (0.33, 0, −0.17), is weak: its Kane energy 2|p|²/m is 0.06 eV, as a mean over polarisations. The first transition at that point whose mean Kane energy is 1 eV or more lies 1.26 eV higher.", "Some polarisation reaches 1 per μm at 1.72 eV, and at 1.90 eV all of them do, a spread of 0.18 eV. The first polarisation lies at 19° from a and the last at 34° from c, 78° apart.", "Up to 9 eV, the mean ε₂, smoothed by 0.1 eV, has peaks of 21 at 3.1 eV and 17 at 4.4 eV.", "Light of 589 nm lies above the direct gap, so the index there is the real part of a complex one, which we haven't tested and which can change fast with the wavelength. The mean index rises by 0.0973 from 656 to 486 nm, for an Abbe number of 44.7, which doesn't count, since the crystal absorbs at or near those wavelengths.", "Sunlight (AM1.5G) offers 31.0 mA/cm² above the band gap of 1.45 eV, of which a film 500 nm thick on a mirror, with no reflection at its front, absorbs 21.6 by direct transitions. With only the radiative loss of a perfect absorber with that gap, a film's efficiency would be 22.7%.", "If this gap lies between the filled and the empty d levels of Fe, HSE06 may overstate it, since in pyrite it sets such levels over 1 eV farther apart than GW does (Zhang and Jiang, 2021, Front. Chem. 9, 747972). The onsets would then be too high, and the index too low.", "The remaining notes are on the crystal's structure and ground state.", "Another structure of this formula, one from Alexandria in space group P2_1/c, lies 34 meV per atom below the crystal.", "At its size, the gap in r²SCAN is typically 20 to 40% too narrow, by our tests, and can be under half the real one."]}, "run_times": {"this_property": ["HSE06 single point with band energies (6 atoms, 160 k-points, bands at 9 k-points): 18 s on 16 vCPUs (Intel Xeon).", "r²SCAN single point with independent-particle optics (6 atoms, 360 k-points, 180-point k-mesh for the optics, 68 bands, k·p interpolation between the k-points): 38 s on 4 vCPUs (Intel Xeon).", "r²SCAN single point with independent-particle optics (6 atoms, 360 k-points, 1 k-point for the optics, 19 empty bands): 29 s on 4 vCPUs (Intel Xeon).", "Together these used 9.3 vCPU-minutes."]}}